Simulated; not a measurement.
{"formula": "CaLaRhPt", "space_group": "Amm2", "property": "relaxed structure and formation energy", "method": {"name": "r²SCAN", "program": "our DFT code", "known_error": "On alloys and other crystals with few anions or none in our tests, it missed measured formation enthalpies by 0.05 eV per atom and volumes by 1.5% on average. Its competing phases and elements may have used any of our builds. Put on one zero, their energies agreed within 0.13 meV per atom in nine of ten, but about one magnetic run in fifty ended in another state."}, "notes": ["A learned potential took the relaxation's first steps, and DFT finished it. No distortion of lower symmetry was looked for, except any that an order of spins or orbitals brings, so the crystal may be unstable against one.", "The values with spin–orbit coupling rest on a further run, with no atom moved. All the others leave it out. In our tests on six compounds, our DFT code and VASP differed by 0.01 eV per atom on average in the coupling's effect on the formation energy.", "The hull is built from a list of measured and predicted phases of these elements, in the same method. Most of those were relaxed by a learned potential and then loosely by DFT, which in a few left the potential's cell as it was.", "In our tests the cohesive energies of 22 transition metals missed by 0.4 eV per atom on average, and a compound carries its elements' errors in proportion.", "The states at the Fermi level are averaged over about 0.1 eV.", "The formation energy is relative to fcc Ca, double hcp La, fcc Rh and fcc Pt.", "Our list of phases has no other structure of this formula, so none was compared."], "values": {"formation_energy_eV_per_atom": -0.865, "energy_above_hull_meV_per_atom": 47, "cohesive_energy_eV_per_atom": 5.15, "band_gap_eV": 0.0, "states_at_fermi_level_per_eV_per_atom": 0.18, "unenhanced_sommerfeld_coefficient_mJ_per_K2_per_mol_of_atoms": 0.42, "density_g_per_cm3": 8.51, "volume_Å3_per_atom": 23.27, "magnetic_order": "none", "formation_energy_with_spin_orbit_eV_per_atom": -0.835, "band_gap_with_spin_orbit_eV": 0.0, "states_at_fermi_level_with_spin_orbit_per_eV_per_atom": 0.19, "dimensions_of_bonding": 3, "is_polar": true, "nearest_neighbours_Å": {"Rh–Pt": 2.78, "Ca–Pt": 2.97, "La–Rh": 2.97}, "neighbours": {"Ca": "4 Pt at 2.97 Å, 3 Rh (1 at 3.09 and 2 at 3.17 Å) and 6 La (2 at 3.76 and 4 at 3.78 Å)", "La": "4 Rh at 2.97 Å, 3 Pt (1 at 3.08 and 2 at 3.17 Å), 6 Ca (2 at 3.76 and 4 at 3.78 Å) and 2 La at 3.98 Å", "Rh": "2 Pt at 2.78 Å, 4 La at 2.97 Å and 3 Ca (1 at 3.09 and 2 at 3.17 Å)", "Pt": "2 Rh at 2.78 Å, 4 Ca at 2.97 Å and 3 La (1 at 3.08 and 2 at 3.17 Å)"}, "shortest_distances_of_other_pairs_Å": {"Ca–Ca": 3.98, "Rh–Rh": 3.98, "Pt–Pt": 3.98}, "lowest_mixture_of_other_formulas": [{"formula": "Ca3Pt2", "space_group": "R-3", "share_of_atoms": 0.312, "formation_energy_eV_per_atom": -0.911, "structure_is_from": "the Materials Project"}, {"formula": "LaRh", "space_group": "P6_3/mmc", "share_of_atoms": 0.25, "formation_energy_eV_per_atom": -0.812, "structure_is_from": "Alexandria"}, {"formula": "CaLaPt2", "space_group": "Amm2", "share_of_atoms": 0.25, "formation_energy_eV_per_atom": -1.148, "structure_is_from": "Alexandria"}, {"formula": "LaRh2", "space_group": "Fd-3m", "share_of_atoms": 0.188, "formation_energy_eV_per_atom": -0.731, "structure_is_from": "the Materials Project"}], "energy_above_that_mixture_meV_per_atom": 47}, "structure": {"cell": {"a": 4.21, "b": 3.984, "c": 11.1}, "sites": [["Ca", "2a", 0, 0, 0], ["La", "2b", 0.5, 0, 0.2809], ["Rh", "2a", 0, 0, 0.7221], ["Pt", "2b", 0.5, 0, 0.5587]], "relaxed_in": "r²SCAN", "before_relaxation": {"source": "a calculated one from the Alexandria database", "space_group": "Amm2", "cell": {"a": 4.26, "b": 3.995, "c": 11.09}, "sites": [["Ca", "2a", 0, 0, 0], ["La", "2b", 0.5, 0, 0.2807], ["Rh", "2a", 0, 0, 0.7231], ["Pt", "2b", 0.5, 0, 0.5583]]}}, "notes_on_the_results": {"notes": ["No lower state came from starting with parallel spins.", "It has no gap, as the valence and conduction bands overlap, by at least 0.26 eV.", "With spin–orbit coupling it has no gap, as the valence and conduction bands overlap by at least 0.27 eV. Without it there is none, as they overlap by at least 0.26 eV. The two overlaps come from different k-points, so a change in them needn't all be the coupling's."]}, "run_times": {"relaxation_and_ground_state": ["The learned potential PET-MAD, first guess at the structure, which DFT may not use (4 atoms): 15 s on 4 vCPUs (AMD EPYC).", "Our DFT code, r²SCAN single point, 4 runs (4 atoms): from 11 s (420 k-points, light settings) to 20 s (420 k-points, spin-polarised, light settings) on 4 vCPUs, summing to 63 s.", "Our DFT code, r²SCAN relaxation, 2 runs (4 atoms): 16 s (200 k-points, 7 steps) and 23 s (400 k-points, 4 steps) on 4 vCPUs.", "Our DFT code, r²SCAN relaxation (4 atoms, 2,304 k-points, 5 steps): 21 s on 16 vCPUs (AMD EPYC).", "Our DFT code, r²SCAN single point with band energies, 3 runs (4 atoms, 480 k-points): from 11 s (bands at 26 k-points) to 36 s (bands at 358 k-points) on 4 vCPUs, summing to 64 s.", "Our DFT code, r²SCAN single point with band energies (4 atoms, 480 k-points, bands at 1,285 k-points): 17 s on 16 vCPUs (AMD EPYC).", "Our DFT code, r²SCAN single point with density of states (4 atoms, 1,890 k-points): 12 s on 16 vCPUs (AMD EPYC).", "Our DFT code, r²SCAN+SOC single point with density of states (4 atoms, 1,890 k-points): 33 s on 16 vCPUs (AMD EPYC).", "Our DFT code, r²SCAN+SOC single point with band energies (4 atoms, 1,890 k-points, bands at 14 k-points): 27 s on 16 vCPUs (AMD EPYC).", "Together these used 41 vCPU-minutes."]}}